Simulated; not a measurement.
{"formula": "Gd3ZnO", "space_group": "Pm-3m", "property": "orbital make-up of the electronic states", "method": {"name": "r²SCAN, with Löwdin's projections of the states", "program": "our DFT code", "known_error": "In our tests on 61 crystals, our DFT code and VASP agreed within 0.05 eV on a centre and 1 point on a share nine times in ten, but another choice of orbitals often changes a share by 10 to 60% of itself, and typically moves a centre by 0.1 eV, or by 0.3 for an early metal's d and 0.7 for a metal's p."}, "notes": ["Our DFT code projects the states on free atoms' orbitals, made orthogonal by Löwdin's method, and our own script averages over energy, so counts and shares are approximate.", "A shell's centre is the mean energy of the middle 80% of its filled states, over all its element's atoms, and its marks are the means around their 10% and 90% points. Its count includes its share of the bonds, so a formally empty shell has one too.", "What a shell has below the lowest energy that is counted, as in the 2s bands of N, O and F, is left out, so its count can be short.", "In our tests against measurement (in arXiv:1505.05245 and arXiv:2007.11150), r²SCAN put the d states of Zn and Cd 1.6 to 3.2 eV too high.", "r²SCAN puts Gd's filled 4f states about 3 eV too high, and its empty ones too low.", "Energies are from the Fermi level, and states are counted down to −12 eV, or −17 for Zn 3d. A shell may have gaps between its marks, so its centre is a mean and needn't be a level. Weight in a distant band can pull a mark far out, and the centre too.", "Densities of states are of both spins, and are converged to about 5%, except beside narrow peaks and in dips. Those at the Fermi level are averaged over about 0.1 eV, so beside a steep edge they take in its tail.", "The rest of the states lies in shells that aren't named, such as most elements' outer s, or in no orbital, as between the atoms. Most metals' empty p shells aren't projected on, so their neighbours' counts and shares take in part of that weight.", "The d shell of Gd is wide enough to take in part of the neighbours' states, so its weight in the filled states and at the Fermi level can be too high.", "These states are calculated without spin–orbit coupling, which would split Gd 4f.", "The remaining notes are on the crystal's structure and ground state.", "r²SCAN can choose the wrong magnetic order in a metal."], "caution": "The crystal's structure or ground state is in some doubt; see the notes after the results.", "structure": {"cell": {"a": 4.776}, "sites": [["Gd", "3c", 0, 0.5, 0.5], ["Zn", "1a", 0, 0, 0], ["O", "1b", 0.5, 0.5, 0.5]], "relaxed_in": "r²SCAN", "starting_structure": "a calculated one from the Alexandria database"}, "values": {"filled_shells": {"Gd 5d": {"electrons_per_atom": 2.2, "centre_eV": -1.7, "lower_mark_eV": -6.0, "upper_mark_eV": -0.3}, "Gd 4f": {"electrons_per_atom": 7.0, "centre_eV": -5.56, "lower_mark_eV": -5.8, "upper_mark_eV": -5.4}, "Zn 3d": {"electrons_per_atom": 9.9, "centre_eV": -6.63, "lower_mark_eV": -6.7, "upper_mark_eV": -6.6}, "O 2p": {"electrons_per_atom": 4.8, "centre_eV": -6.27, "lower_mark_eV": -7.1, "upper_mark_eV": -5.0}}, "states_at_the_fermi_level_per_eV_per_atom": 0.52, "mean_states_per_eV_per_atom_in_ranges_from_the_fermi_level": {"−1.5 to 0 eV": 0.72, "−0.3 to 0 eV": 0.64, "0 to 0.3 eV": 0.49, "0 to 1.5 eV": 1.55}, "shares_at_the_fermi_level_percent": {"Gd 5d": 78, "Gd 4f": 4, "O 2p": 1, "the rest": 17}, "states_at_the_fermi_level_per_eV_per_atom_of_its_element": {"Gd 5d": 0.67, "Gd 4f": 0.036, "Zn 3d": 0.012, "O 2p": 0.029}}, "ground_state": {"method": "r²SCAN", "program": "our DFT code", "energy_above_hull_meV_per_atom": 79, "magnetic_order": "antiferromagnetic"}, "notes_on_the_results": {"notes": ["Within 1.5 eV of the Fermi level the density of states, per eV and atom and averaged over about 0.1 eV, is highest (7.73) at the upper end of that range. Within 1.5 eV of the Fermi level it is lowest (0.47) at +0.10 eV.", "The remaining notes are on the crystal's structure and ground state.", "In its magnetic order, a distortion strains the crystal by up to 0.4% and shifts atoms by up to 0.03 Å, which is averaged out in the structure that is given."]}, "run_times": {"this_property": ["Our DFT code, r²SCAN single point with density of states (10 atoms, 256 k-points, 1,372-point k-mesh for the density of states, spin-polarised): 47 s on 16 vCPUs (AMD EPYC)."]}}